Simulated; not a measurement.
{"formula": "Hf2TiIn", "space_group": "I4/mmm", "property": "orbital make-up of the electronic states", "method": {"name": "r²SCAN, with Löwdin's projections of the states", "program": "our DFT code", "known_error": "In our tests on 61 crystals, our DFT code and VASP agreed within 0.05 eV on a centre and 1 point on a share nine times in ten, but another choice of orbitals often changes a share by 10 to 60% of itself, and typically moves a centre by 0.1 eV, or by 0.3 for an early metal's d and 0.7 for a metal's p."}, "notes": ["Our DFT code projects the states on free atoms' orbitals, made orthogonal by Löwdin's method, and our own script averages over energy, so counts and shares are approximate.", "A shell's centre is the mean energy of the middle 80% of its filled states, over all its element's atoms, and its marks are the means around their 10% and 90% points. Its count includes its share of the bonds, so a formally empty shell has one too.", "Energies are from the Fermi level, and states are counted down to −17 eV. A shell may have gaps between its marks, so its centre is a mean and needn't be a level. Weight in a distant band can pull a mark far out, and the centre too.", "Densities of states are of both spins, and are converged to about 5%, except beside narrow peaks and in dips. Those at the Fermi level are averaged over about 0.1 eV, so beside a steep edge they take in its tail.", "The rest of the states lies in shells that aren't named, such as most elements' outer s, or in no orbital, as between the atoms. Most metals' empty p shells aren't projected on, so their neighbours' counts and shares take in part of that weight.", "These states are calculated without spin–orbit coupling, which would split Hf 5d and In 5p."], "caution": "The crystal's structure or ground state is in some doubt; see the notes after the results.", "structure": {"cell": {"a": 4.256, "c": 9.094}, "sites": [["Hf", "4d", 0, 0.5, 0.25], ["Ti", "2a", 0, 0, 0], ["In", "2b", 0, 0, 0.5]], "relaxed_in": "r²SCAN", "starting_structure": "a calculated one from the Alexandria database"}, "values": {"filled_shells": {"Hf 5d": {"electrons_per_atom": 3.1, "centre_eV": -1.53, "lower_mark_eV": -4.1, "upper_mark_eV": -0.3}, "Ti 3d": {"electrons_per_atom": 2.8, "centre_eV": -1.21, "lower_mark_eV": -3.2, "upper_mark_eV": -0.3}, "In 5s": {"electrons_per_atom": 1.1, "centre_eV": -6.39, "lower_mark_eV": -7.7, "upper_mark_eV": -3.5}, "In 5p": {"electrons_per_atom": 2.6, "centre_eV": -2.59, "lower_mark_eV": -4.7, "upper_mark_eV": -0.8}}, "states_at_the_fermi_level_per_eV_per_atom": 0.66, "mean_states_per_eV_per_atom_in_ranges_from_the_fermi_level": {"−1.5 to 0 eV": 1.11, "−0.3 to 0 eV": 0.84, "0 to 0.3 eV": 0.76, "0 to 1.5 eV": 0.94}, "shares_at_the_fermi_level_percent": {"Hf 5d": 50, "Ti 3d": 28, "In 5p": 14, "In 5s": 1, "the rest": 8}, "states_at_the_fermi_level_per_eV_per_atom_of_its_element": {"Hf 5d": 0.66, "Ti 3d": 0.73, "In 5s": 0.02, "In 5p": 0.36}}, "ground_state": {"method": "r²SCAN", "program": "our DFT code", "energy_above_hull_meV_per_atom": 17, "magnetic_order": "antiferromagnetic"}, "notes_on_the_results": {"notes": ["Within 1.5 eV of the Fermi level the density of states, per eV and atom and averaged over about 0.1 eV, is highest (1.59) at −1.30 eV. It stays above half of that from −1.73 to −0.12 eV, which reaches beyond those 1.5 eV. Within 1.5 eV of the Fermi level it is lowest (0.66) at the Fermi level.", "The remaining notes are on the crystal's structure and ground state.", "Only some starts reach its moments, and DFT often gives such a metal moments that the real one lacks, so this one's may not be real.", "In its magnetic order, a distortion strains the crystal by up to 0.4%, which is averaged out in the structure that is given."]}, "run_times": {"this_property": ["Our DFT code, r²SCAN single point with density of states (8 atoms, 9×9×9 k-mesh, 17×17×17 k-mesh for the density of states, spin-polarised): 1.8 min on 16 vCPUs (AMD EPYC)."]}}